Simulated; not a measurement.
{"series": "Permittivity and gap: perovskite KNbO₃, as a (hkl) film at 0% biaxial strain", "what_changes": "the film's plane", "about": "These values are gathered from the members' own records, and the series may have further members that aren't given here. A pair of members is compared in the methods that have both. The methods disagree on it if two put it in opposite orders, each by more than any stated margin, and it's otherwise too close to tell if one is within that margin. Signs are counted likewise. A percentage is null where the mean size is within the margin. Agreement between methods doesn't show that they're right.", "quantities": [{"quantity": "1000 over the static permittivity normal to the film", "methods_and_checks": ["DFT in VASP at 0 K, in small ordered cells, from structures that the learned potential PET-MAD proposed. Each functional has its own relaxations. A ferroelectric cell's permittivity is that of one frozen domain. So a dopant or strain that makes it more polar can lower it here, and yet raise it at room temperature, by bringing the Curie point nearer. No such permittivity has a check against measurements. Of the checks against measurements that bear on such cells, r²SCAN+rVV10 passed 2 and missed 3, as the members' records say."], "members": [{"member": "(001)", "note": "By formal charges, its ions' shifts give a polarisation in µC/cm² of 25.5 in r²SCAN+rVV10, 24.9 in PBEsol and 19.8 in the LDA. Its own record lists a doubt.", "r²SCAN+rVV10": 23.9, "PBEsol": 22.2, "LDA": 12.9}, {"member": "(110)", "note": "By formal charges, its ions' shifts give a polarisation in µC/cm² of 25.5 in r²SCAN+rVV10, 24.9 in PBEsol and 19.8 in the LDA. Its own record lists a doubt.", "r²SCAN+rVV10": 29.4, "PBEsol": 27.0, "LDA": 16.3}, {"member": "(111)", "note": "By formal charges, its ions' shifts give a polarisation in µC/cm² of 25.4 in r²SCAN+rVV10, 24.9 in PBEsol and 19.7 in the LDA. Its own record lists a doubt.", "r²SCAN+rVV10": 20.5, "PBEsol": 19.1, "LDA": 11.1}], "agreement": {"margin": 0.4, "all methods": {"on_each_member's_sign": {"agree": 3, "disagree": 0}, "on_each_pair's_order": {"agree": 3, "disagree": 0}}, "PBEsol against r²SCAN+rVV10": {"on_each_member's_sign": {"agree": 3, "disagree": 0}, "on_each_pair's_order": {"agree": 3, "disagree": 0}, "mean_difference": -1.83, "mean_absolute_difference_as_percent_of_the_mean_size": 7.5, "mean_absolute_difference_in_changes_between_members_as_percent_of_their_mean_size": 11.2}, "LDA against r²SCAN+rVV10": {"on_each_member's_sign": {"agree": 3, "disagree": 0}, "on_each_pair's_order": {"agree": 3, "disagree": 0}, "mean_difference": -11.2, "mean_absolute_difference_as_percent_of_the_mean_size": 45.4, "mean_absolute_difference_in_changes_between_members_as_percent_of_their_mean_size": 41.6}}}, {"quantity": "1000 over the mean static permittivity", "methods_and_checks": ["DFT in VASP at 0 K, in small ordered cells, from structures that the learned potential PET-MAD proposed. Each functional has its own relaxations. A ferroelectric cell's permittivity is that of one frozen domain. So a dopant or strain that makes it more polar can lower it here, and yet raise it at room temperature, by bringing the Curie point nearer. No such permittivity has a check against measurements. Of the checks against measurements that bear on such cells, r²SCAN+rVV10 passed 2 and missed 3, as the members' records say."], "members": [{"member": "(001)", "note": "By formal charges, its ions' shifts give a polarisation in µC/cm² of 25.5 in r²SCAN+rVV10, 24.9 in PBEsol and 19.8 in the LDA. Its own record lists a doubt.", "r²SCAN+rVV10": 23.7, "PBEsol": 21.9, "LDA": 12.7}, {"member": "(110)", "note": "By formal charges, its ions' shifts give a polarisation in µC/cm² of 25.5 in r²SCAN+rVV10, 24.9 in PBEsol and 19.8 in the LDA. Its own record lists a doubt.", "r²SCAN+rVV10": 24.2, "PBEsol": 22.4, "LDA": 13.5}, {"member": "(111)", "note": "By formal charges, its ions' shifts give a polarisation in µC/cm² of 25.4 in r²SCAN+rVV10, 24.9 in PBEsol and 19.7 in the LDA. Its own record lists a doubt.", "r²SCAN+rVV10": 23.2, "PBEsol": 21.6, "LDA": 12.6}], "agreement": {"margin": 0.4, "all methods": {"on_each_member's_sign": {"agree": 3, "disagree": 0}, "on_each_pair's_order": {"agree": 2, "disagree": 0, "too_close_to_tell": 1}}, "PBEsol against r²SCAN+rVV10": {"on_each_member's_sign": {"agree": 3, "disagree": 0}, "on_each_pair's_order": {"agree": 2, "disagree": 0, "too_close_to_tell": 1}, "mean_difference": -1.73, "mean_absolute_difference_as_percent_of_the_mean_size": 7.3, "mean_absolute_difference_in_changes_between_members_as_percent_of_their_mean_size": 20.0}, "LDA against r²SCAN+rVV10": {"on_each_member's_sign": {"agree": 3, "disagree": 0}, "on_each_pair's_order": {"agree": 2, "disagree": 0, "too_close_to_tell": 1}, "mean_difference": -10.8, "mean_absolute_difference_as_percent_of_the_mean_size": 45.4, "mean_absolute_difference_in_changes_between_members_as_percent_of_their_mean_size": 40.0}}}, {"quantity": "the permittivity between fields of ±1 MV/cm normal to the film", "methods_and_checks": ["DFT in VASP at 0 K, in small ordered cells, from structures that the learned potential PET-MAD proposed. Each functional has its own relaxations. Of the checks against measurements that bear on such cells, r²SCAN+rVV10 passed none and missed 1, as the members' records say."], "members": [{"member": "(001)", "note": "The field switches it in the LDA. Its own record lists a doubt.", "r²SCAN+rVV10": 44.4, "PBEsol": 48.6, "LDA": 266.0}, {"member": "(110)", "note": "Its own record lists a doubt.", "r²SCAN+rVV10": 34.4, "PBEsol": 37.4, "LDA": 70.9}, {"member": "(111)", "note": "The field switches it in the LDA. Its own record lists a doubt.", "r²SCAN+rVV10": 50.5, "PBEsol": 54.6, "LDA": 197.0}], "agreement": {"margin": 1.5, "all methods": {"on_each_member's_sign": {"agree": 3, "disagree": 0}, "on_each_pair's_order": {"agree": 2, "disagree": 1}}, "PBEsol against r²SCAN+rVV10": {"on_each_member's_sign": {"agree": 3, "disagree": 0}, "on_each_pair's_order": {"agree": 3, "disagree": 0}, "mean_difference": 3.77, "mean_absolute_difference_as_percent_of_the_mean_size": 8.7, "mean_absolute_difference_in_changes_between_members_as_percent_of_their_mean_size": 7.5}, "LDA against r²SCAN+rVV10": {"on_each_member's_sign": {"agree": 3, "disagree": 0}, "on_each_pair's_order": {"agree": 2, "disagree": 1}, "mean_difference": 135.0, "mean_absolute_difference_as_percent_of_the_mean_size": 312.9, "mean_absolute_difference_in_changes_between_members_as_percent_of_their_mean_size": 1149.7}}}, {"quantity": "the gap, in eV", "methods_and_checks": ["DFT in VASP at 0 K, in small ordered cells, from structures that the learned potential PET-MAD proposed. Each functional has its own relaxations, but for the hybrids and any G₀W₀, which are on the r²SCAN+rVV10 structures. Of the checks against measurements that bear on such cells, HSE06 passed 1 and missed none, as the members' records say."], "members": [{"member": "(001)", "note": "Its own record lists a doubt.", "r²SCAN+rVV10": 2.61, "PBEsol": 2.15, "LDA": 1.92, "HSE06": 3.57, "dielectric-dependent hybrid": 3.73}, {"member": "(110)", "note": "Its own record lists a doubt.", "r²SCAN+rVV10": 2.61, "PBEsol": 2.15, "LDA": 1.93, "HSE06": 3.57, "dielectric-dependent hybrid": 3.75}, {"member": "(111)", "note": "Its own record lists a doubt.", "r²SCAN+rVV10": 2.57, "PBEsol": 2.12, "LDA": 1.91, "HSE06": 3.53, "dielectric-dependent hybrid": 3.7, "G₀W₀": 3.83}], "agreement": {"margin": 0.02, "all methods": {"on_each_member's_sign": {"agree": 3, "disagree": 0}, "on_each_pair's_order": {"agree": 0, "disagree": 0, "too_close_to_tell": 3}}, "PBEsol against r²SCAN+rVV10": {"on_each_member's_sign": {"agree": 3, "disagree": 0}, "on_each_pair's_order": {"agree": 2, "disagree": 0, "too_close_to_tell": 1}, "mean_difference": -0.457, "mean_absolute_difference_as_percent_of_the_mean_size": 17.6, "mean_absolute_difference_in_changes_between_members_as_percent_of_their_mean_size": 25.0}, "LDA against r²SCAN+rVV10": {"on_each_member's_sign": {"agree": 3, "disagree": 0}, "on_each_pair's_order": {"agree": 0, "disagree": 0, "too_close_to_tell": 3}, "mean_difference": -0.677, "mean_absolute_difference_as_percent_of_the_mean_size": 26.1, "mean_absolute_difference_in_changes_between_members_as_percent_of_their_mean_size": 75.0}, "HSE06 against r²SCAN+rVV10": {"on_each_member's_sign": {"agree": 3, "disagree": 0}, "on_each_pair's_order": {"agree": 2, "disagree": 0, "too_close_to_tell": 1}, "mean_difference": 0.96, "mean_absolute_difference_as_percent_of_the_mean_size": 37.0, "mean_absolute_difference_in_changes_between_members_as_percent_of_their_mean_size": 0.0}, "dielectric-dependent hybrid against r²SCAN+rVV10": {"on_each_member's_sign": {"agree": 3, "disagree": 0}, "on_each_pair's_order": {"agree": 2, "disagree": 0, "too_close_to_tell": 1}, "mean_difference": 1.13, "mean_absolute_difference_as_percent_of_the_mean_size": 43.5, "mean_absolute_difference_in_changes_between_members_as_percent_of_their_mean_size": 50.0}}}]}